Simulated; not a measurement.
{"formula": "RbBO2", "space_group": "R-3c", "property": "relaxed structure and ground state", "method": {"name": "AM05", "program": "VASP 6.6.1", "in_general": "The crystal is relaxed with density functional theory in VASP, a plane-wave PAW code, using AM05, a GGA functional, with spin. DFT starts from a learned potential's guess (PET-MAD or PET-OMat) where that lies near the starting structure, and from the starting structure too where the guess goes far. A few collinear magnetic orders are tried wherever a moment survives, and the relaxation keeps the starting symmetry unless such an order lowers it. All this is at 0 K, for perfectly ordered crystals, without zero-point energy, spin–orbit coupling, a Hubbard U or long-range dispersion forces. VASP gives the energies, forces and stresses, and our own optimiser moves the atoms and the cell, with the stress corrected for the finite cutoff."}, "values": {"volume_Å3_per_atom": 16.75, "density_g_per_cm3": 3.18, "band_gap_eV": 4.05, "least_direct_gap_eV": 4.05, "magnetic_order": "none"}, "structure": {"cell": {"a": 13.196, "c": 7.995}, "sites": [["Rb", "18e", 0.4404, 0, 0.25], ["B", "18e", 0.1098, 0, 0.25], ["O", "18e", 0.2099, 0, 0.25], ["O", "18e", 0.8949, 0, 0.25]], "relaxed_in": "AM05", "starting_structure": "a measured one from the Crystallography Open Database", "before_relaxation": {"space_group": "R-3c", "cell": {"a": 13.157, "c": 7.743}, "sites": [["Rb", "18e", 0.4382, 0, 0.25], ["B", "18e", 0.1092, 0, 0.25], ["O", "18e", 0.2091, 0, 0.25], ["O", "18e", 0.8954, 0, 0.25]]}}, "measured": ["Measured at an unlisted temperature: a = 13.157 Å and c = 7.743 Å (Schmid and Schnick, Acta Crystallographica C, 2004; COD 2014187). The relaxed volume is 3.9% larger. In the measured cell, the relaxed fractional coordinates put every atom within 0.03 Å of its measured place."], "notes_on_the_results": {"notes": ["Relaxed RbBO₂: space group R-3c, 24 atoms in the primitive cell, 16.75 Å³ per atom, 3.18 g/cm³", "Neighbours: Rb has 7 O at 2.91 to 3.07 Å. B has 3 O (1 at 1.32 and 2 at 1.42 Å). O1 has 1 B at 1.32 Å and 5 Rb (2 at 2.91, 1 at 3.04 and 2 at 3.07 Å). O2 has 2 B at 1.42 Å (124° apart) and 2 Rb at 2.93 Å. The shortest Rb–B distance is 3.25 Å and Rb–Rb 3.62 Å.", "Elemental O couldn't be calculated in AM05, so there is no formation energy.", "Magnetism: no moments survive from a start with parallel spins.", "Band gap (AM05): 4.05 eV, direct, at Γ."]}, "run_times": {"this_calculation": ["The learned potential PET-MAD, first guess at the structure, which DFT may not use (24 atoms): 9 s on 4 vCPUs (AMD EPYC).", "VASP, AM05 single point, 2 runs (24 atoms): 50 s (3×3×3 k-mesh, spin-polarised, light settings) and 90 s (4×4×4 k-mesh) on 32 vCPUs (AMD EPYC).", "The learned potential PET-OMat, finite-difference Hessian to precondition DFT's relaxation (24 atoms): 11 s on 4 vCPUs (Intel Xeon).", "VASP, AM05 relaxation (24 atoms, 3×3×3 k-mesh, 4 steps): 3.0 min on 32 vCPUs (AMD EPYC).", "VASP, AM05 single point with band energies (24 atoms, 3×3×3 k-mesh, bands at 53 k-points): 3.9 min on 32 vCPUs (AMD EPYC).", "Together these used 4.9 vCPU-hours."]}}